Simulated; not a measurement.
{"formula": "CuCl", "space_group": "F-43m", "property": "the electronic permittivity and Born charges in a chosen functional, on the same structure", "method": {"name": "the electrons' response, starting from the crystal as relaxed in r²SCAN", "program": "our DFT code", "settings": {"functional": "r2scan"}, "run_in": "r²SCAN", "as_run": ["Our DFT code calculated the response to a field by perturbation theory in r²SCAN, on the structure from r²SCAN."], "by_quantity": ["birefringence: r²SCAN, on the structure from r²SCAN, of the electrons alone, at long wavelengths; in size", "electronic permittivity: r²SCAN, on the structure from r²SCAN", "refractive index: r²SCAN, on the structure from r²SCAN, of the electrons alone, at long wavelengths"], "in_general": "Perturbation theory in the chosen functional, with no U, gives the electrons' response to a uniform field, with local fields and exchange and correlation. The structure and magnetic order stay the ground state's, so a difference between functionals is the electrons' alone. Against about 20 crystals' measurements, the mean permittivity in PBEsol was typically 10% high, in r²SCAN 4% high and in HSE06 2% off, more at narrow gaps. Our DFT code, or in a repeat VASP, gives the permittivity and the Born charges, and our own scripts impose the crystal's symmetry and the charges' sum rule, and take square roots for the indices."}, "notes": ["Our DFT code calculated the response to a field by perturbation theory in r²SCAN, on the structure from r²SCAN."], "structure": {"cell": {"a": 5.357}, "sites": [["Cu", "4a", 0, 0, 0], ["Cl", "4c", 0.25, 0.25, 0.25]], "relaxed_in": "r²SCAN", "starting_structure": "a measured one from the Crystallography Open Database"}, "values": {"electronic_permittivity_in_r²SCAN": 4.5, "refractive_index_in_r²SCAN": 2.121, "birefringence_in_r²SCAN": 0}, "notes_on_the_results": {"notes": ["Electronic permittivity ε∞, with the ions held: 4.50. Well below the gap and above the vibrations, the mean gives a refractive index of 2.121.", "Born charges in e, as means over directions: Cu +1.03, Cl −1.03."]}, "run_times": {"this_calculation": ["Our DFT code, r²SCAN single point (2 atoms, 8×8×8 k-mesh): 2 s on 4 vCPUs (Intel Xeon).", "Our DFT code, r²SCAN DFPT permittivity and Born charges with their ground state (2 atoms, 8×8×8 k-mesh, 8×8×8 k-mesh for the field's response in a reduced basis): 19 s on 4 vCPUs (Intel Xeon).", "Together these used 84 vCPU-seconds."]}}